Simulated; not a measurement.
{"formula": "Ba6Ag3N", "space_group": "P2_1/c", "property": "Bader charges", "method": {"name": "r²SCAN, with Bader's analysis of the density", "program": "our DFT code", "known_error": "In our tests on over 100 crystals, our DFT code's and VASP's mean charges of an element differed by 0.01 e in the median, and by about 0.3 e at most, in perchlorates, where our DFT code's match a calculation with all the electrons."}, "notes": ["Sites are numbered by element in the order of the structure's list, and are given only where an element's atoms differ by 0.05 e or more.", "A Bader charge is not an oxidation state: in a salt it's usually smaller, and in an alloy it also counts how the atoms share the space.", "Our own script averages the atoms' charges, and gives any maximum of the density on a bond between two like atoms of a non-metal or metalloid to those atoms.", "Electrons between the atoms, as in an electride, count as an atom's unless the density has a maximum there."], "caution": "The crystal's structure or ground state is in some doubt; see the notes after the results.", "values": {"mean_charges_e": {"Ba": 1.04, "Ag": -1.46, "N": -1.88}, "charges_of_unlike_sites_e": {"Ba1": 1.07, "Ba2": 1.04, "Ba3": 1.01, "Ag1": -1.23, "Ag2": -1.57}, "mean_basin_volumes_Å3": {"Ba": 35.9, "Ag": 49.8, "N": 21.1}}, "structure": {"cell": {"a": 7.848, "b": 8.602, "c": 13.758, "beta": 123.72}, "sites": [["Ba", "4e", 0.1511, 0.1633, 0.4428], ["Ba", "4e", 0.2854, 0.7116, 0.4404], ["Ba", "4e", 0.3947, 0.0333, 0.2746], ["Ag", "2a", 0, 0, 0], ["Ag", "4e", 0.2048, 0.0989, 0.7484], ["N", "2d", 0.5, 0, 0.5]], "relaxed_in": "r²SCAN", "starting_structure": "a calculated one from the Alexandria database"}, "ground_state": {"method": "r²SCAN", "program": "our DFT code", "energy_above_hull_meV_per_atom": 65, "magnetic_order": "ferromagnetic", "kind_of_order_is_decided_in_this_method": false}, "notes_on_the_results": {"notes": ["The remaining notes are on the crystal's structure and ground state.", "The magnetic order is undecided, since no order with opposed spins was tried. DFT often gives a metal weak moments that the real one lacks, so this one's may not be real."]}, "run_times": {"this_property": ["Our DFT code, r²SCAN single point with Bader charges (20 atoms, 120 k-points, spin-polarised): 9.4 min on 16 vCPUs (Intel Xeon)."]}}